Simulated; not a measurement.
{"formula": "Ag3(SO4)F", "space_group": "P-43m", "property": "dielectric response", "method": {"name": "r²SCAN perturbation theory, at 0 K", "program": "dft", "known_error": "In our tests against measurements, in r²SCAN, electronic permittivities under 5, in transition metals' compounds, were typically 10% off (4 crystals), and static ones under 20 were 4% off (85, mostly measured at room temperature)."}, "notes": ["In our tests on crystals that have gaps under 1.5 eV and no Pb or Bi, the electronic permittivity was up to 40% off.", "The indices and the reflectance, at normal incidence, hold well below the gap and above the vibrations, and the polarisability is by Clausius and Mossotti's relation.", "Tensors have x along a and y in the plane of a and b, and a Born tensor is that of the atom at its site's listed position, with a row for each direction of the field.", "The listed frequencies are harmonic, at Γ and transverse, with each degenerate set given once. Stability away from Γ wasn't calculated.", "The static permittivity is for a cell that keeps its shape, so it leaves out any part from a piezoelectric strain.", "The remaining notes are on the crystal's structure and ground state.", "r²SCAN puts Cu's and Ag's filled d levels too high, so such a compound's gap is typically 0.8 to 1.5 eV too narrow, and can close."], "values": {"static_permittivity": 8.7, "electronic_permittivity": 3.43, "ionic_permittivity": 5.27, "refractive_index": 1.85, "principal_refractive_indices": [1.851, 1.851, 1.851], "birefringence": 0.0, "reflectance_below_the_gap": 0.089, "electronic_polarisability_Å3_per_formula_unit": 13.3, "static_permittivity_tensor": [[8.7, 0, 0], [0, 8.7, 0], [0, 0, 8.7]], "electronic_permittivity_tensor": [[3.43, 0, 0], [0, 3.43, 0], [0, 0, 3.43]], "born_charges_e": [{"site": "Ag", "mean": 1.4, "tensor": [[1.45, 0, 0], [0, 1.38, 0], [0, 0, 1.38]]}, {"site": "S", "mean": 3.94}, {"site": "O", "mean": -1.69, "tensor": [[-1.69, -0.55, -0.55], [-0.55, -1.69, -0.55], [-0.55, -0.55, -1.69]]}, {"site": "F", "mean": -1.37}], "infrared_active_frequencies_cm-1": [64, 138, 213, 589, 1053], "permittivity_that_each_adds": [0.09, 4.08, 0.57, 0.11, 0.41], "other_optical_frequencies_cm-1": [29, 183, 457, 965], "highest_polar_longitudinal_frequency_cm-1": 1117}, "structure": {"cell": {"a": 4.995}, "sites": [["Ag", "3c", 0, 0.5, 0.5], ["S", "1a", 0, 0, 0], ["O", "4e", 0.1717, 0.1717, 0.1717], ["F", "1b", 0.5, 0.5, 0.5]], "relaxed_in": "r²SCAN", "starting_structure": "a calculated one, made by putting other elements into a structure from the Materials Project or the Crystallography Open Database and relaxing it with the learned potential PET-OMat"}, "ground_state": {"method": "r²SCAN", "program": "dft", "energy_above_hull_meV_per_atom": 7, "magnetic_order": "none"}, "notes_on_the_results": {"notes": ["Of the 5.27 that the ions add to the mean permittivity, 4.08 comes from the vibration at 138 cm⁻¹ (kinetic energy 48% O, 27% Ag and 21% S) and 0.57 from that at 213 cm⁻¹ (86% F). The polar vibrations' mean frequency, weighted by what each adds and taken over inverse squares, is 151 cm⁻¹. That leaves out those under 138 cm⁻¹, which together add only 0.09.", "The lowest optical vibration's kinetic energy is 88% Ag and 12% O, and the highest one's 56% O and 44% S."]}, "run_times": {"this_property": ["r²SCAN DFPT Γ-point phonons, permittivity and Born charges with their ground state (9 atoms, 128 k-points, further k-points of its own for the field's response): 90 s on 4 vCPUs (Intel Xeon Platinum 8124M)."]}}